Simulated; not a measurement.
{"formula": "C20H25NO4", "space_group": "P1", "property": "electric field gradients and quadrupole couplings", "method": {"name": "r²SCAN+rVV10", "program": "dft", "known_error": "In our tests on 74 crystals, 83 quadrupole couplings of various elements lay typically 10% from the measured ones, and within 25% four times in five, though small ones can be far off."}, "notes": ["The gradients are for atoms at rest. Vzz is the tensor's principal value of largest size. A coupling is the size of eQVzz/h, for the isotope's tabulated quadrupole moment Q (Stone, IAEA, INDC(NDS)-0833, 2021). A site's number counts its element's sites in the structure's order.", "Our tests had no ²H, and no ¹⁴N in a molecule. Where water or a CH₃, NH₃ or NH₄ group turns, a measured coupling is an average, and can be far smaller.", "The remaining notes are on the crystal's structure and ground state.", "In a crystal of molecules, the gap in r²SCAN+rVV10 was typically 35 to 45% narrower than by G₀W₀ in our tests."], "caution": "Some of these results are doubtful; see the notes after them.", "values": {"sites": {"C1": {"Vzz_1e21_V_per_m2": -0.96, "asymmetry": 0.86}, "C2": {"Vzz_1e21_V_per_m2": 4.01, "asymmetry": 0.19}, "C3": {"Vzz_1e21_V_per_m2": 1.55, "asymmetry": 0.91}, "C4": {"Vzz_1e21_V_per_m2": 3.02, "asymmetry": 0.47}, "C5": {"Vzz_1e21_V_per_m2": 2.35, "asymmetry": 0.66}, "C6": {"Vzz_1e21_V_per_m2": 3.44, "asymmetry": 0.27}, "C7": {"Vzz_1e21_V_per_m2": 0.43, "asymmetry": 0.94}, "C8": {"Vzz_1e21_V_per_m2": 3.3, "asymmetry": 0.06}, "C9": {"Vzz_1e21_V_per_m2": 0.69, "asymmetry": 0.39}, "C10": {"Vzz_1e21_V_per_m2": 2.96, "asymmetry": 0.2}, "C11": {"Vzz_1e21_V_per_m2": 2.97, "asymmetry": 0.39}, "C12": {"Vzz_1e21_V_per_m2": 3.25, "asymmetry": 0.01}, "C13": {"Vzz_1e21_V_per_m2": -2.16, "asymmetry": 0.9}, "C14": {"Vzz_1e21_V_per_m2": 4.99, "asymmetry": 0.03}, "C15": {"Vzz_1e21_V_per_m2": 0.75, "asymmetry": 0.69}, "C16": {"Vzz_1e21_V_per_m2": 0.82, "asymmetry": 0.51}, "C17": {"Vzz_1e21_V_per_m2": 0.69, "asymmetry": 0.71}, "C18": {"Vzz_1e21_V_per_m2": -3.59, "asymmetry": 0.65}, "C19": {"Vzz_1e21_V_per_m2": 3.1, "asymmetry": 0.17}, "C20": {"Vzz_1e21_V_per_m2": 2.96, "asymmetry": 0.17}, "H1": {"Vzz_1e21_V_per_m2": 2.73, "asymmetry": 0.02, "isotope": "2H", "quadrupole_coupling_size_MHz": 0.189, "highest_NQR_line_MHz": 0.143}, "H2": {"Vzz_1e21_V_per_m2": 2.58, "asymmetry": 0.07, "isotope": "2H", "quadrupole_coupling_size_MHz": 0.178, "highest_NQR_line_MHz": 0.137}, "H3": {"Vzz_1e21_V_per_m2": 2.79, "asymmetry": 0.02, "isotope": "2H", "quadrupole_coupling_size_MHz": 0.193, "highest_NQR_line_MHz": 0.146}, "H4": {"Vzz_1e21_V_per_m2": 2.8, "asymmetry": 0.03, "isotope": "2H", "quadrupole_coupling_size_MHz": 0.194, "highest_NQR_line_MHz": 0.147}, "H5": {"Vzz_1e21_V_per_m2": 2.79, "asymmetry": 0.04, "isotope": "2H", "quadrupole_coupling_size_MHz": 0.193, "highest_NQR_line_MHz": 0.146}, "H6": {"Vzz_1e21_V_per_m2": 2.8, "asymmetry": 0.03, "isotope": "2H", "quadrupole_coupling_size_MHz": 0.194, "highest_NQR_line_MHz": 0.147}, "H7": {"Vzz_1e21_V_per_m2": 2.89, "asymmetry": 0.05, "isotope": "2H", "quadrupole_coupling_size_MHz": 0.2, "highest_NQR_line_MHz": 0.152}, "H8": {"Vzz_1e21_V_per_m2": 2.83, "asymmetry": 0.02, "isotope": "2H", "quadrupole_coupling_size_MHz": 0.195, "highest_NQR_line_MHz": 0.147}, "H9": {"Vzz_1e21_V_per_m2": 2.77, "asymmetry": 0.04, "isotope": "2H", "quadrupole_coupling_size_MHz": 0.192, "highest_NQR_line_MHz": 0.145}, "H10": {"Vzz_1e21_V_per_m2": 2.8, "asymmetry": 0.03, "isotope": "2H", "quadrupole_coupling_size_MHz": 0.193, "highest_NQR_line_MHz": 0.147}, "H11": {"Vzz_1e21_V_per_m2": 2.69, "asymmetry": 0.07, "isotope": "2H", "quadrupole_coupling_size_MHz": 0.186, "highest_NQR_line_MHz": 0.143}, "H12": {"Vzz_1e21_V_per_m2": 2.92, "asymmetry": 0.08, "isotope": "2H", "quadrupole_coupling_size_MHz": 0.202, "highest_NQR_line_MHz": 0.155}, "H13": {"Vzz_1e21_V_per_m2": 2.59, "asymmetry": 0.05, "isotope": "2H", "quadrupole_coupling_size_MHz": 0.179, "highest_NQR_line_MHz": 0.137}, "H14": {"Vzz_1e21_V_per_m2": 2.87, "asymmetry": 0.05, "isotope": "2H", "quadrupole_coupling_size_MHz": 0.198, "highest_NQR_line_MHz": 0.151}, "H15": {"Vzz_1e21_V_per_m2": 2.83, "asymmetry": 0.04, "isotope": "2H", "quadrupole_coupling_size_MHz": 0.196, "highest_NQR_line_MHz": 0.148}, "H16": {"Vzz_1e21_V_per_m2": 2.8, "asymmetry": 0.03, "isotope": "2H", "quadrupole_coupling_size_MHz": 0.194, "highest_NQR_line_MHz": 0.147}, "H17": {"Vzz_1e21_V_per_m2": 2.81, "asymmetry": 0.03, "isotope": "2H", "quadrupole_coupling_size_MHz": 0.195, "highest_NQR_line_MHz": 0.147}, "H18": {"Vzz_1e21_V_per_m2": 2.77, "asymmetry": 0.04, "isotope": "2H", "quadrupole_coupling_size_MHz": 0.191, "highest_NQR_line_MHz": 0.145}, "H19": {"Vzz_1e21_V_per_m2": 2.8, "asymmetry": 0.02, "isotope": "2H", "quadrupole_coupling_size_MHz": 0.193, "highest_NQR_line_MHz": 0.146}, "H20": {"Vzz_1e21_V_per_m2": 2.81, "asymmetry": 0.02, "isotope": "2H", "quadrupole_coupling_size_MHz": 0.194, "highest_NQR_line_MHz": 0.146}, "H21": {"Vzz_1e21_V_per_m2": 2.72, "asymmetry": 0.03, "isotope": "2H", "quadrupole_coupling_size_MHz": 0.188, "highest_NQR_line_MHz": 0.142}, "H22": {"Vzz_1e21_V_per_m2": 2.77, "asymmetry": 0.04, "isotope": "2H", "quadrupole_coupling_size_MHz": 0.191, "highest_NQR_line_MHz": 0.145}, "H23": {"Vzz_1e21_V_per_m2": 2.83, "asymmetry": 0.06, "isotope": "2H", "quadrupole_coupling_size_MHz": 0.196, "highest_NQR_line_MHz": 0.15}, "H24": {"Vzz_1e21_V_per_m2": 2.86, "asymmetry": 0.06, "isotope": "2H", "quadrupole_coupling_size_MHz": 0.198, "highest_NQR_line_MHz": 0.151}, "H25": {"Vzz_1e21_V_per_m2": 2.52, "asymmetry": 0.03, "isotope": "2H", "quadrupole_coupling_size_MHz": 0.174, "highest_NQR_line_MHz": 0.132}, "O1": {"Vzz_1e21_V_per_m2": 16.2, "asymmetry": 0.46, "isotope": "17O", "quadrupole_coupling_size_MHz": 10.0, "highest_NQR_line_MHz": 2.9}, "O2": {"Vzz_1e21_V_per_m2": -13.3, "asymmetry": 0.49, "isotope": "17O", "quadrupole_coupling_size_MHz": 8.26, "highest_NQR_line_MHz": 2.38}, "O3": {"Vzz_1e21_V_per_m2": -14.2, "asymmetry": 0.05, "isotope": "17O", "quadrupole_coupling_size_MHz": 8.82, "highest_NQR_line_MHz": 2.64}, "O4": {"Vzz_1e21_V_per_m2": 15.0, "asymmetry": 0.63, "isotope": "17O", "quadrupole_coupling_size_MHz": 9.31, "highest_NQR_line_MHz": 2.62}, "N": {"Vzz_1e21_V_per_m2": -11.0, "asymmetry": 0.11, "Vzz_axis": "at 83° to its shortest bond (to C)", "isotope": "14N", "quadrupole_coupling_size_MHz": 5.42, "highest_NQR_line_MHz": 4.21}}}, "structure": {"cell": {"a": 6.197, "b": 6.277, "c": 11.754, "alpha": 100.54, "beta": 97.39, "gamma": 92.37}, "sites": [["C", "1a", 0, 0, 0], ["C", "1a", 0.0142, 0.1243, 0.8036], ["C", "1a", 0.0283, 0.3862, 0.6881], ["C", "1a", 0.0513, 0.1873, 0.9376], ["C", "1a", 0.087, 0.5668, 0.6334], ["C", "1a", 0.1478, 0.2942, 0.7678], ["C", "1a", 0.1677, 0.8291, 0.9929], ["C", "1a", 0.2062, 0.9225, 0.5357], ["C", "1a", 0.2515, 0.3469, 0.3423], ["C", "1a", 0.3048, 0.6502, 0.6496], ["C", "1a", 0.3533, 0.3372, 0.8495], ["C", "1a", 0.3629, 0.8271, 0.6022], ["C", "1a", 0.4116, 0.3514, 0.0574], ["C", "1a", 0.4247, 0.3956, 0.2686], ["C", "1a", 0.4908, 0.6375, 0.2938], ["C", "1a", 0.6174, 0.2565, 0.2851], ["C", "1a", 0.7715, 0.8963, 0.9506], ["C", "1a", 0.8073, 0.2741, 0.6693], ["C", "1a", 0.9305, 0.6637, 0.5658], ["C", "1a", 0.9907, 0.8391, 0.517], ["H", "1a", -0.0009, 0.0721, 0.0918], ["H", "1a", 0.0688, 0.9615, 0.775], ["H", "1a", 0.1159, 0.6962, 0.0338], ["H", "1a", 0.114, 0.4476, 0.3306], ["H", "1a", 0.1824, 0.7601, 0.9019], ["H", "1a", 0.1919, 0.1763, 0.3176], ["H", "1a", 0.254, 0.0613, 0.4998], ["H", "1a", 0.3291, 0.8941, 0.0368], ["H", "1a", 0.3211, 0.381, 0.4343], ["H", "1a", 0.3512, 0.728, 0.2685], ["H", "1a", 0.4152, 0.5072, 0.87], ["H", "1a", 0.4299, 0.5724, 0.6969], ["H", "1a", 0.4835, 0.2402, 0.8172], ["H", "1a", 0.5307, 0.892, 0.6172], ["H", "1a", 0.54, 0.6904, 0.3876], ["H", "1a", 0.5626, 0.0845, 0.2617], ["H", "1a", 0.6244, 0.6744, 0.2473], ["H", "1a", 0.6889, 0.291, 0.377], ["H", "1a", 0.6506, 0.0181, 0.9509], ["H", "1a", 0.7412, 0.29, 0.2318], ["H", "1a", 0.7241, 0.779, 0.0025], ["H", "1a", 0.7661, 0.8091, 0.8604], ["H", "1a", 0.7623, 0.6004, 0.5523], ["H", "1a", 0.8676, 0.9123, 0.465], ["H", "1a", 0.9469, 0.3197, 0.9642], ["O", "1a", 0.3088, 0.3306, 0.1486], ["O", "1a", 0.596, 0.4326, 0.0619], ["O", "1a", 0.646, 0.2936, 0.6034], ["O", "1a", 0.8003, 0.1323, 0.7451], ["N", "1a", 0.2842, 0.2694, 0.9541]], "relaxed_in": "r²SCAN+rVV10", "starting_structure": "a measured one from the Crystallography Open Database"}, "ground_state": {"method": "r²SCAN+rVV10", "program": "dft", "energy_above_hull_meV_per_atom": 150, "magnetic_order": "none"}, "notes_on_the_results": {"notes": ["By Löwdin's projections, N's p orbital along the axis of Vzz holds 1.66 electrons, and the two across it 1.16 each on average. These counts move charge from anions to cations, so they compare only between sites with like neighbours, and to about 0.03 electron. In our tests such counts followed large changes of a gradient, but not always those of about 10%.", "Where the asymmetry is near 1, Vzz's sign and axis say little.", "The remaining notes are on the crystal's structure and ground state.", "Its volume ends 5% smaller than in the measured structure from which it began. The calculation leaves out thermal and zero-point expansion."]}, "run_times": {"this_property": ["r²SCAN+rVV10 single point with electric field gradients (50 atoms, 96 k-points): 52 s on 16 vCPUs (Intel Xeon).", "r²SCAN+rVV10 single point (50 atoms, 96 k-points): 88 s on 16 vCPUs (Intel Xeon).", "Together these used 37 vCPU-minutes."]}}